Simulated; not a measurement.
{"formula": "Cu12Sb4S13", "space_group": "I-43m", "property": "an insulator's band gap by Slater's half-occupation idea, a semilocal stand-in for GW", "method": {"name": "the DFT-1/2 method, starting from the crystal as relaxed in r²SCAN", "program": "VASP 6.6.1; Quantum ESPRESSO 7.5 for the free atoms' tabulated potentials", "in_general": "Ferreira, Marques and Teles's method (2008) adds to PBEsol the change in an atom's potential on losing half an electron, cut off to give the widest gap. It is self-consistent, without spin–orbit coupling. Against Tran and Blaha's measured gaps (2017), ours average 0.3 eV too wide for 32 semiconductors (at worst 1.0), and too narrow for five wide-gap oxides (0.5), seven wide-gap halides (1.0), and copper(I) oxide and halides (0.9). Quantum ESPRESSO's atomic code gives that change in the potential, and VASP the levels. Our own scripts trim the change, add it to the PAW data, choose the shells and radii, and find the band edges.", "caveats": ["The method is poor for magnets. In our tests the gaps of Fe₂O₃, MnO and NiO lay 0.6, 1.6 and 3.3 eV under the measured ones, Cr₂O₃'s wasn't widened, and CoO's and EuO's stayed closed. Both spins have the same correction here, but Doumont, Tran and Blaha (2019) did little better on the first five with one that depends on the spin. It can also err the other way: ferromagnetic GdN got a least direct gap of 1.9 eV, for a measured optical gap of 0.9 (Trodahl et al., 2007).", "The ground state's runs didn't search the filling of the open d or f shell, so a state of lower energy, perhaps with a gap, may have been missed."]}, "notes": ["The method is poor for magnets. In our tests the gaps of Fe₂O₃, MnO and NiO lay 0.6, 1.6 and 3.3 eV under the measured ones, Cr₂O₃'s wasn't widened, and CoO's and EuO's stayed closed. Both spins have the same correction here, but Doumont, Tran and Blaha (2019) did little better on the first five with one that depends on the spin. It can also err the other way: ferromagnetic GdN got a least direct gap of 1.9 eV, for a measured optical gap of 0.9 (Trodahl et al., 2007)."], "values": {"band_gap_in_PBEsol-1/2_in_eV": null, "excess_of_the_least_direct_gap_over_the_band_gap_in_PBEsol-1/2_in_eV": null}, "structure": {"cell": {"a": 10.306}, "sites": [["Cu", "12d", 0.25, 0.5, 0], ["Cu", "12e", 0.2222, 0, 0], ["Sb", "8c", 0.2286, 0.2286, 0.2286], ["S", "2a", 0, 0, 0], ["S", "24g", 0.1163, 0.1163, 0.635]], "relaxed_in": "r²SCAN", "starting_structure": "a measured one from the Crystallography Open Database"}, "notes_on_the_results": {"notes": ["Band gap in PBEsol-1/2, by VASP, on the structure and in the magnetic order that r²SCAN gave: not settled, since a moment turned over or died, so that the magnetic order is no longer the ground state's. The state that it went to has no gap, which isn't counted.", "Moments within atomic spheres in PBEsol-1/2: Cu 0.00 μB (r²SCAN has 0.04 to 0.15)."]}, "run_times": {"this_calculation": ["VASP, PBEsol-1/2 ground state and band-edge search, with the coarser runs that choose the correction (29 atoms, 4×4×4 k-mesh, spin-polarised): 4.8 h on 16 vCPUs (Intel Xeon)."]}}